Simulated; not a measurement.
{"formula": "CePd2Sn2", "space_group": "P2_1/m", "property": "plasma frequency and Fermi velocity", "method": {"name": "r²SCAN", "program": "The DFT code and BoltzTraP2 26.3.1", "known_error": "In our tests on 28 metals, its plasma frequencies missed the measured ones by 13% in the median and were mostly too high, most of all in the magnets Fe and FeSn, at 1.7 and 2.6 times the measured."}, "notes": ["BoltzTraP2 interpolated the bands from 7032 irreducible k-points. The sums over the Fermi surface are at 300 K, without spin–orbit coupling. The plasma frequency is Drude's, unscreened. All electrons are taken to have one mean free path λ, which isn't calculated. Correlations that make electrons heavier are left out.", "These are the figures of the magnetic order that is given, and can change much with that order.", "Where Ce's 4f states lie at the Fermi level, their correlation can make the real velocity and plasma frequency far lower.", "The remaining notes are on the crystal's structure and ground state.", "r²SCAN leaves the 4f electron of trivalent Ce at the Fermi level, which can make an insulator a metal. A partly filled 4f shell has several states in r²SCAN, and a calculation can end in one that is up to 0.1 eV per atom above the lowest.", "r²SCAN can give a metal moments that are too large, or that the real one lacks, and can choose the wrong order."], "caution": "The crystal's structure or ground state is in some doubt; see the notes after the results.", "structure": {"cell": {"a": 4.64, "b": 4.617, "c": 10.503, "beta": 91.29}, "sites": [["Ce", "2e", 0.239, 0.25, 0.2446], ["Pd", "2e", 0.2558, 0.25, 0.6289], ["Pd", "2e", 0.7889, 0.25, 0.001], ["Sn", "2e", 0.2798, 0.25, 0.8767], ["Sn", "2e", 0.7499, 0.25, 0.5004]], "relaxed_in": "r²SCAN", "starting_structure": "a calculated one from the Materials Project"}, "values": {"plasma_frequency_eV": 3.89, "rms_fermi_velocity_1e5_m_per_s": 4.75, "resistivity_times_mean_free_path_1e-16_ohm_m2": 16.2, "lowest_plasma_frequency_eV": 3.24, "highest_plasma_frequency_eV": 4.51, "resistivity_times_mean_free_path_along_best_axis_1e-16_ohm_m2": 12.1, "resistivity_times_mean_free_path_along_worst_axis_1e-16_ohm_m2": 23.3}, "ground_state": {"method": "r²SCAN", "program": "dft", "energy_above_hull_meV_per_atom": 0, "magnetic_order": "antiferromagnetic", "kind_of_order_is_decided_in_this_method": false}, "notes_on_the_results": {"notes": ["The plasma frequency is 4.51 eV along b, 3.82 at 10° from a and 3.24 at 10° from the normal to the ab plane, with a root mean square of 3.89. On their own k-mesh, these sums have 0.58 states per eV and atom at the Fermi level.", "The resistivity times λ is 12.1 × 10⁻¹⁶ Ω m² along b, 16.8 at 7° from a and 23.3 at 7° from the normal to the ab plane, with a harmonic mean of 16.2.", "The remaining notes are on the crystal's structure and ground state.", "The crystal's relaxation began in space group P4/nmm with 10 atoms in the primitive cell, and didn't keep that symmetry.", "The magnetic order is undecided, since the lowest states are too close to rank with confidence."]}, "run_times": {"this_property": ["r²SCAN single point with band energies, 42 runs (20 atoms, 192 k-points, spin-polarised): from 2.5 min (bands at 171 k-points) to 13 min (bands at 318 k-points) on 16 vCPUs, summing to 3.7 h.", "BoltzTraP2, band interpolation and Boltzmann transport, 5 runs (20 atoms): from 4 s (28 bands, 52 irreducible k-points) to 44 s (32 bands, 2,542 irreducible k-points) on 4 vCPUs, summing to 70 s.", "BoltzTraP2, band interpolation and Boltzmann transport (20 atoms, 32 bands, 7,032 irreducible k-points): 2.3 min on 32 vCPUs (Intel Xeon).", "Together these used 61 vCPU-hours."]}}